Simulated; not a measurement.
{"formula": "MnN4H8Cl2", "space_group": "C2/m", "property": "phonon spectrum", "method": {"name": "harmonic phonons by finite displacements in r²SCAN+rVV10", "program": "The DFT code for the forces and phonopy 4.13 for the interpolation, with our own scripts for the force constants and sums", "known_error": "In our tests of r²SCAN on magnetic insulators, mostly with a U, the highest optical frequency at Γ, without any longitudinal shift, was typically 1% from the measured one and at worst 35% (17 crystals), and the entropy, which lacks the spins' part, up to 22% too low (4)."}, "notes": ["The force constants are from frozen waves at 8 distinct wavevectors, on a superlattice that is at least 8 Å across.", "Its magnetic state has less symmetry than its space group, as has any distortion that comes with it, which can split modes, and where it makes two kinds of one named point, the softer is listed.", "The LO–TO splitting is from Born charges and ε∞ found by perturbation theory with PBEsol+U, on the crystal as relaxed in PBEsol+U, with a U of 3.9 eV on Mn, so the longitudinal modes and the highest frequency are less sure than the rest.", "The optical frequencies at Γ are without the shift of the longitudinal modes.", "The sums over the modes are given whether or not the crystal survives to each temperature, and leave out anharmonicity, thermal expansion and the spins' part.", "An instability between the calculated wavevectors could be missed, as could a weak one to a uniform strain.", "The Debye temperature is that of a Debye spectrum with the same mean frequency, and can lie far from the usual one, which rests on the sound waves.", "The dispersion's lines are in the reciprocal axes of the conventional cell, and run from Γ up to the wave that doubles the primitive cell. A point with * is interpolated, which is least sure for the lowest branches, and can make a real mode imaginary. At ζ = 0 the longitudinal modes have their shift for that direction. On a superlattice under 10 Å across, a low mode with * can be off by half or more, as one was in our test of HfVGe. The moments make some equivalent directions unlike. Each line is only one of those, and its indices don't say which.", "Wavevectors q are in the reciprocal axes of the conventional cell.", "The remaining notes are on the crystal's structure and ground state.", "Without a U, the gap in r²SCAN+rVV10 of a compound with moments on an open d shell can be several times too narrow.", "r²SCAN+rVV10 can choose the wrong magnetic order, or give one to a crystal that really has none."], "caution": "Some of these results are doubtful; see the notes after them.", "values": {"has_imaginary_modes": false, "highest_frequency_cm-1": 3475, "optical_frequencies_at_gamma_cm-1": [84, 106, 114, 126, 145, 161, 170, 196, 198, 223, 255, 259, 291, 333, 346, 353, 474, 523, 605, 668, 970, 973, 1134, 1177, 1179, 1182, 1330, 1339, 1373, 1375, 1610, 1628, 1645, 1678, 3369, 3374, 3375, 3375, 3448, 3449, 3454, 3458], "highest_longitudinal_frequency_at_gamma_cm-1": 3475, "frequencies_at_zone_boundary_cm-1": {"q = (1/2, 1/2, 0)": [43, 54, 86, 95, 106, 113, 126, 145, 147, 181, 195, 220, 232, 246, 262, 288, 338, 348, 360, 473, 537, 623, 658, 972, 973, 1150, 1154, 1184, 1186, 1335, 1336, 1373, 1377, 1610, 1631, 1655, 1657, 3371, 3372, 3375, 3378, 3450, 3451, 3455, 3460], "q = (1, 0, 0)": [61, 82, 84, 85, 115, 118, 120, 136, 136, 186, 201, 212, 234, 250, 265, 278, 343, 343, 368, 458, 568, 622, 659, 969, 978, 1145, 1163, 1168, 1195, 1326, 1347, 1365, 1386, 1595, 1618, 1634, 1673, 3371, 3371, 3372, 3381, 3448, 3454, 3457, 3460], "q = (0, 0, 1/2)": [62, 73, 87, 105, 123, 131, 145, 150, 156, 174, 179, 181, 250, 268, 268, 293, 331, 348, 353, 547, 563, 590, 629, 963, 968, 1142, 1152, 1161, 1203, 1349, 1353, 1375, 1377, 1604, 1607, 1625, 1676, 3370, 3373, 3374, 3375, 3447, 3450, 3454, 3466], "q = (1, 0, 1/2)": [63, 73, 89, 92, 100, 101, 144, 161, 168, 177, 178, 195, 230, 255, 278, 290, 332, 346, 353, 526, 567, 598, 634, 962, 970, 1144, 1148, 1168, 1185, 1345, 1363, 1368, 1381, 1601, 1638, 1652, 1674, 3369, 3374, 3375, 3383, 3447, 3452, 3454, 3455], "q = (1/2, 1/2, 1/2)": [64, 80, 91, 98, 111, 122, 144, 155, 157, 160, 193, 193, 244, 263, 268, 294, 331, 349, 349, 541, 571, 592, 622, 966, 966, 1145, 1150, 1169, 1186, 1353, 1353, 1374, 1377, 1600, 1617, 1653, 1665, 3372, 3374, 3375, 3376, 3448, 3449, 3457, 3458]}, "dispersion_cm-1": {"(ζ, 0, 0)": {"ζ = 0": [0, 0, 0, 84, 107, 114, 126, 145, 161, 170, 196, 223, 240, 259, 271, 291, 333, 346, 366, 474, 546, 605, 668, 970, 973, 1134, 1177, 1179, 1182, 1331, 1339, 1373, 1375, 1610, 1628, 1652, 1678, 3369, 3375, 3375, 3378, 3448, 3449, 3454, 3464], "ζ = 1/2*": [43, 46, 71, 89, 104, 115, 122, 142, 151, 173, 193, 227, 238, 256, 266, 285, 338, 345, 367, 467, 557, 615, 665, 969, 975, 1145, 1159, 1177, 1192, 1334, 1338, 1370, 1380, 1601, 1635, 1653, 1659, 3370, 3373, 3374, 3380, 3447, 3452, 3454, 3462], "ζ = 1": [61, 82, 84, 85, 115, 118, 120, 136, 136, 186, 201, 212, 234, 250, 265, 278, 343, 343, 368, 458, 568, 622, 659, 969, 978, 1145, 1163, 1168, 1195, 1326, 1347, 1365, 1386, 1595, 1618, 1634, 1673, 3371, 3371, 3372, 3381, 3448, 3454, 3457, 3460]}, "(0, ζ, 0)": {"ζ = 0": [0, 0, 0, 84, 106, 114, 145, 156, 161, 170, 196, 198, 228, 255, 259, 291, 333, 353, 354, 474, 523, 627, 668, 973, 975, 1134, 1179, 1180, 1182, 1330, 1339, 1373, 1378, 1618, 1628, 1645, 1678, 3369, 3374, 3375, 3377, 3449, 3454, 3458, 3460], "ζ = 1/2*": [46, 55, 76, 98, 103, 114, 136, 139, 153, 185, 192, 202, 229, 254, 258, 289, 336, 351, 357, 470, 535, 627, 658, 971, 977, 1139, 1173, 1174, 1187, 1328, 1342, 1369, 1383, 1619, 1621, 1633, 1676, 3370, 3373, 3373, 3379, 3448, 3454, 3457, 3459], "ζ = 1": [61, 82, 84, 85, 115, 118, 120, 136, 136, 186, 201, 212, 234, 250, 265, 278, 343, 343, 368, 458, 568, 622, 659, 969, 978, 1145, 1163, 1168, 1195, 1326, 1347, 1365, 1386, 1595, 1618, 1634, 1673, 3371, 3371, 3372, 3381, 3448, 3454, 3457, 3460]}, "(0, 0, ζ)": {"ζ = 0": [0, 0, 0, 84, 107, 114, 126, 161, 170, 173, 196, 209, 223, 255, 259, 291, 333, 346, 358, 474, 552, 605, 668, 970, 973, 1134, 1177, 1179, 1204, 1331, 1339, 1373, 1375, 1610, 1628, 1645, 1678, 3369, 3375, 3375, 3375, 3448, 3449, 3454, 3474], "ζ = 1/4*": [41, 54, 94, 95, 97, 118, 133, 155, 165, 176, 195, 204, 229, 248, 273, 294, 334, 336, 359, 498, 568, 596, 653, 967, 970, 1137, 1165, 1168, 1204, 1340, 1347, 1375, 1376, 1607, 1626, 1627, 1677, 3369, 3371, 3375, 3378, 3448, 3450, 3454, 3470], "ζ = 1/2": [62, 73, 87, 105, 123, 131, 145, 150, 156, 174, 179, 181, 250, 268, 268, 293, 331, 348, 353, 547, 563, 590, 629, 963, 968, 1142, 1152, 1161, 1203, 1349, 1353, 1375, 1377, 1604, 1607, 1625, 1676, 3370, 3373, 3374, 3375, 3447, 3450, 3454, 3466]}}, "density_of_states": {"bin_width_cm-1": 200, "percent_of_modes": [24, 18, 5, 3, 4, 9, 9, 0, 8, 0, 0, 0, 0, 0, 0, 0, 9, 9]}, "mean_frequency_cm-1": 1152, "mean_frequency_by_element_cm-1": {"Mn": 160, "N": 625, "H": 1793, "Cl": 136}, "debye_temperature_of_the_mean_frequency_K": 2209, "widest_gap_cm-1": 1691, "branch_groups": [{"branches": 16, "range_cm-1": [0, 297], "kinetic_energy_percent": {"Cl": 37, "N": 36, "Mn": 16, "H": 10}}, {"branches": 3, "range_cm-1": [327, 368], "kinetic_energy_percent": {"N": 64, "H": 23, "Mn": 12}}, {"branches": 4, "range_cm-1": [458, 668], "kinetic_energy_percent": {"H": 84, "N": 15}}, {"branches": 2, "range_cm-1": [962, 979], "kinetic_energy_percent": {"N": 86, "H": 14}}, {"branches": 4, "range_cm-1": [1134, 1204], "kinetic_energy_percent": {"H": 87, "N": 13}}, {"branches": 4, "range_cm-1": [1326, 1386], "kinetic_energy_percent": {"H": 82, "N": 18}}, {"branches": 4, "range_cm-1": [1595, 1678], "kinetic_energy_percent": {"H": 95}}, {"branches": 4, "range_cm-1": [3369, 3383], "kinetic_energy_percent": {"H": 96}}, {"branches": 4, "range_cm-1": [3447, 3475], "kinetic_energy_percent": {"H": 91}}], "zero_point_energy_meV_per_atom": 214.2, "vibrational_free_energy_meV_per_atom": {"50 K": 214, "100 K": 212, "200 K": 205, "298 K": 193, "600 K": 133, "1000 K": 15}, "vibrational_entropy_J_per_K_mol_atoms": {"50 K": 1.4, "100 K": 4.4, "200 K": 9.9, "298 K": 14.1, "600 K": 23.6, "1000 K": 32.6}, "isochoric_heat_capacity_J_per_K_mol_atoms": {"50 K": 2.8, "100 K": 6.1, "200 K": 9.6, "298 K": 11.6, "600 K": 15.9, "1000 K": 19.1}, "isochoric_specific_heat_at_298_K_J_per_g_K": 0.914, "mean_on_site_force_constant_N_per_m": {"Mn": 121, "N": 753, "H": 271, "Cl": 44}, "rms_displacement_along_one_axis_at_298_K_Å": {"Mn": 0.131, "N": 0.136, "H": 0.209, "Cl": 0.138}, "rms_displacement_along_one_axis_at_0_K_Å": {"Mn": 0.054, "N": 0.07, "H": 0.142, "Cl": 0.064}, "rms_displacement_by_axis_at_298_K_Å": {"Mn": {"a": 0.139, "b": 0.137, "c": 0.108}, "N": {"a": 0.149, "b": 0.137, "c": 0.119}, "H": {"a": 0.221, "b": 0.218, "c": 0.184}, "Cl": {"a": 0.125, "b": 0.147, "c": 0.144}}}, "structure": {"cell": {"a": 8.927, "b": 7.96, "c": 4.25, "beta": 107.17}, "sites": [["Mn", "2a", 0, 0, 0], ["N", "8j", 0.0518, 0.1982, 0.3979], ["H", "8j", 0.0531, 0.3151, 0.2993], ["H", "8j", 0.1607, 0.1749, 0.5547], ["Cl", "4i", 0.2896, 0, 0.0265]], "relaxed_in": "r²SCAN+rVV10", "starting_structure": "a measured one from the Crystallography Open Database"}, "ground_state": {"method": "r²SCAN+rVV10", "program": "dft", "energy_above_hull_meV_per_atom": 145, "magnetic_order": "antiferromagnetic"}, "notes_on_the_results": {"notes": ["The zone's boundary is listed only where a wave doubles the cell. The softest mode there has 38% of its kinetic energy on Mn, 29% on Cl and 29% on N.", "The displacements are rough, since they rest on long waves that slide layers, chains or molecules past one another.", "The forces are those of its calculated antiferromagnetic order at 0 K."]}, "run_times": {"this_property": ["r²SCAN+rVV10 single point, 217 runs (spin-polarised): from 11 s (30 atoms, 64 k-points) to 51 s (60 atoms, 32 k-points) on 16 vCPUs (AMD EPYC), summing to 1.8 h.", "PBEsol+U single point (30 atoms, 36 k-points, spin-polarised): 7 s on 16 vCPUs (AMD EPYC).", "PBEsol+U relaxation, 2 runs (30 atoms, spin-polarised): 16 s (120 k-points, 2 steps) and 17 s (36 k-points, 10 steps) on 16 vCPUs (AMD EPYC).", "PBEsol+U single point with band energies, 2 runs (30 atoms, 120 k-points, spin-polarised): 20 s (bands at 30 k-points) and 23 s (bands at 150 k-points) on 16 vCPUs (AMD EPYC).", "PBEsol+U DFPT permittivity and Born charges with their ground state (30 atoms, 36 k-points, further k-points of its own for the field's response, spin-polarised): 39 s on 16 vCPUs (AMD EPYC).", "phonopy, phonon spectrum and thermal properties from given force constants (15 atoms): 10 s on 4 vCPUs (AMD EPYC).", "phonopy, phonon density of states from given force constants (15 atoms): 5 s on 4 vCPUs (AMD EPYC).", "phonopy, phonon dispersion from given force constants (15 atoms): 2 s on 4 vCPUs (AMD EPYC).", "Together these used 29 vCPU-hours."]}}